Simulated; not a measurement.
{"formula": "CePaSi2O8", "space_group": "I-4m2", "property": "band gap", "method": {"name": "HSE06, without phonons or spin–orbit coupling", "program": "dft", "known_error": "We have no test on such magnets, and in our tests on 44 magnetic insulators of 3d metals HSE06 missed the measured gap by 0.7 eV on average."}, "notes": ["The least direct gap is taken within one spin.", "Spin–orbit coupling, which is left out, may narrow this gap, as it does those of UO₃'s forms by 0.4 to 1.0 eV (Wei et al., 2025).", "Without it, HSE06's gaps for four of those are 0.3 to 1.3 eV wider than the measured ones.", "HSE06's band edges were sought on its k-mesh, at points where the ground state's bands lie at or near their edges, and where its own levels pointed to a narrower gap. So a place that symmetry doesn't fix is usually taken from those bands, and is only rough.", "Coordinates of k are in the reciprocal axes of the conventional cell.", "The remaining notes are on the crystal's structure and ground state.", "Few compounds of Pa have been made, so a missing competing phase is likelier than usual.", "r²SCAN leaves the 4f electron of trivalent Ce at the Fermi level, which can make an insulator a metal. A partly filled 4f shell has several states in r²SCAN, and a calculation can end in one that is up to 0.1 eV per atom above the lowest.", "r²SCAN can choose the wrong magnetic order, or give one to a crystal that really has none."], "caution": "The crystal's structure or ground state is in some doubt; see the notes after the results.", "values": {"band_gap_eV": 1.21, "gap_type": "indirect", "valence_top_at": "zone-boundary point k = (1, 0, 0)", "conduction_bottom_at": "near k = (0.44, 0.44, 0.5)", "least_direct_gap_eV": 1.26, "least_direct_gap_at": "near k = (0.44, 0.44, 0.5)", "band_gap_with_spin_orbit_eV": null, "sizes_of_the_largest_moments_within_atomic_spheres_μB": {"Ce": 0.93}}, "structure": {"cell": {"a": 7.042, "c": 6.238}, "sites": [["Ce", "2a", 0, 0, 0], ["Pa", "2c", 0, 0.5, 0.25], ["Si", "2b", 0, 0, 0.5], ["Si", "2d", 0, 0.5, 0.75], ["O", "8i", 0.1837, 0, 0.6616], ["O", "8i", 0.3268, 0, 0.0767]], "relaxed_in": "r²SCAN", "starting_structure": "a calculated one from the Alexandria database"}, "ground_state": {"method": "r²SCAN", "program": "dft", "energy_above_hull_meV_per_atom": 35, "band_gap_eV": 0.1, "band_gap_with_spin_orbit_eV": 0.09, "magnetic_order": "ferromagnetic", "kind_of_order_is_decided_in_this_method": false}, "notes_on_the_results": {"notes": ["Both edges belong to the majority spin.", "HSE06 with spin–orbit coupling isn't set up here for magnets. The change that the coupling makes in r²SCAN would leave a gap of 1.20 eV, but what it does to this partly filled shell there needn't hold in HSE06.", "The remaining notes are on the crystal's structure and ground state.", "A distortion to a lower symmetry shifts atoms by up to 0.01 Å, which is averaged out in the structure that is given."]}, "run_times": {"this_property": ["HSE06 single point with band energies, 3 runs (12 atoms, 45 k-points, spin-polarised): from 4.4 min (bands at 7 k-points) to 6.0 min (bands at 15 k-points) on 16 vCPUs (Intel Xeon), summing to 16 min."]}}